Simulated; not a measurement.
{"material": "amorphous SiO₂/largely crystalline HfO₂ with an oxide layer of 50% Al and 50% Eu", "family": "dipole layers between amorphous silica and largely crystalline hafnia", "design": {"dopant": "Eu", "codopant": "Al", "share": 50}, "added_cations_1e14_per_cm2": {"Al": 3.63, "Eu": 3.63}, "method": "Learned potentials made this structure. NEP89 quenched the two films, and PET-MAD relaxed them, and then, with every mass set to 25 u, melted the middle of the stack at 5000 K, held it at 3200 K for 4.5 ps, cooled it to 1400 K in 9 ps and then to 100 K, and relaxed it. r²SCAN in VASP at 420 eV (PAW, Γ point, dipole correction) then relaxed it for up to 12 steps, towards 0.12 eV/Å. Atoms tagged 0 stayed where the potentials put them, and those tagged 2 moved as one body. A threshold shift is the vacuum step of a blank, which is the same stack with a layer of HfO₂, less this stack's. The learned potential is poor for open 4f shells, so it melted Y in place of Eu, and only the DFT relaxation tells the two apart. There Eu is trivalent, with its 4f electrons held in the core, so their levels are left out of the gap. Our DFT code has no PAW file of Eu, Gd or Yb with 4f in the core, so VASP calculated these cells. The undoped ones are our DFT code's.", "check_against_measurements": "This method missed its check: for six elements, differences between mean shifts were 0.32 V off, where 0.25 was allowed and predicting no change gives 0.44. That supports a large change's direction, and not its size. The other quantities are unchecked. Measured with Al alone, in other stacks: +40 mV for each 10¹⁴/cm² (Suarez-Segovia et al., IEEE Electron Device Letters), and +0.12 V for 0.56 nm of its oxide (Zheng et al., IEEE Transactions on Electron Devices, 2022). No measured shift was compared for Eu.", "limits": "There is no silicon channel, gate metal or fixed charge, and the layer was put at the interface by hand. The potentials have no explicit long-range electrostatics. PET-MAD's energies favour large dipoles more than r²SCAN's do, so it probably exaggerates differences between layers. The slab's free faces can set its gap. The melt's height is fixed by an assumed volume for each oxide, which the added thickness mostly repeats.", "note": "This is one small glass. Its step scatters from glass to glass by 0.6 to 1.2 V, depending on the layer, so only the mean of many is a prediction. A state's shares are of its weight inside VASP's PAW spheres, and another division would give other shares.", "zero_of_the_shifts": "The blank only adds HfO₂ to HfO₂, which should shift nothing, yet its vacuum step lies 0.26 ± 0.05 V from that of the stack with no layer, for an unknown cause. So the zero of these shifts is unsure by about that much, and those from the blank were mostly more negative than the measured ones. This layer's mean shift is negative from the blank and positive from the stack with no layer, so the calculation doesn't show which way it moves a threshold.", "threshold_shift_of_all_cells_V": {"mean": -0.202, "standard_error": 0.072, "cells": 128, "mean_from_the_stack_with_no_layer": 0.062}, "r2SCAN": {"vacuum_step_hafnia_less_silica_eV": -1.572, "slab_gap_eV": 4.101, "highest_filled_state_shares": {"O": 0.89, "Si": 0.0, "Hf": 0.09, "Al": 0.0, "Eu": 0.02}, "lowest_empty_state_shares": {"O": 0.15, "Si": 0.0, "Hf": 0.85, "Al": 0.0, "Eu": 0.0}, "threshold_shift_V": 0.621, "largest_force_left_eV_per_angstrom": 0.111, "dopants": {"Al": {"effective_coordination_number": 4.11, "oxygen_bond_angstrom": 1.804, "share_of_its_oxygens_on_Si": 0.33, "share_of_its_oxygens_on_Hf": 0.6}, "Eu": {"effective_coordination_number": 5.53, "oxygen_bond_angstrom": 2.297, "share_of_its_oxygens_on_Si": 0.48, "share_of_its_oxygens_on_Hf": 0.48}}, "Si_O_Si_bridges": 42, "oxygens_on_one_Si": 12, "O_O_bonds": 0}, "structure_from_the_learned_potentials": {"cell_angstrom": [10.5, 10.5, 29.0], "elements": "O O O O Si O O Si O O O Si O O Si O O Si O O O O O O O O O O Si O Si O Si O O Si O Si O O O O Si O Si O O Si O O Si Si Si O O Si O O O O O Si Si O Si Si O Si Si Si O O O O O O O O O O Hf Hf Hf Hf Hf O Hf O O Hf Hf O O O O O O O O Hf O O O Hf Hf O Hf O O Hf Hf O Hf O O Hf O O O O O O Hf O O Hf Hf Hf O O Hf Hf Hf O Hf O O O O O O O O O Al O Al O O O Al Al O Eu O Eu Eu O O O Eu O O O", "tags": "01000010101100001000110010110110011101110110101010101000111111100011011021212121222121112212122222112212122111122221211112211211211122221111122111111111111111111111", "positions_angstrom": [[1.927, 1.31, 7.714], [4.585, 1.441, 12.062], [3.949, 4.829, 5.943], [0.362, 1.265, 5.593], [1.901, 1.433, 6.081], [4.692, 8.739, 5.459], [6.762, 6.572, 12.306], [2.369, 4.428, 6.073], [1.12, 8.945, 12.19], [0.579, 6.617, 7.517], [10.423, 6.702, 11.998], [0.75, 7.587, 13.084], [9.398, 4.539, 7.294], [5.057, 4.369, 8.144], [8.849, 8.543, 6.139], [2.846, 0.21, 5.567], [9.018, 9.988, 12.352], [0.757, 1.27, 8.831], [10.086, 7.746, 5.418], [2.122, 8.178, 5.938], [8.101, 1.69, 11.156], [8.63, 5.003, 11.224], [7.41, 8.107, 5.506], [7.438, 3.297, 8.519], [5.346, 3.215, 10.464], [5.612, 6.641, 6.753], [4.911, 7.957, 9.679], [2.422, 8.208, 10.112], [5.364, 5.053, 6.713], [0.412, 4.107, 11.905], [4.299, 3.008, 11.692], [6.166, 9.104, 7.577], [8.04, 3.655, 7.042], [2.733, 3.019, 11.265], [0.18, 5.303, 9.62], [8.878, 8.492, 9.303], [9.86, 1.13, 8.026], [8.513, 4.645, 15.45], [0.553, 1.712, 12.516], [0.635, 2.518, 9.86], [2.357, 2.89, 5.52], [8.269, 9.915, 9.76], [7.44, 6.166, 10.944], [6.804, 4.389, 6.232], [1.174, 2.7, 11.394], [1.598, 4.3, 7.529], [4.08, 9.34, 11.787], [5.981, 8.136, 6.269], [6.528, 10.178, 11.761], [1.528, 5.65, 5.318], [5.047, 0.06, 11.304], [9.491, 1.085, 6.439], [6.132, 3.991, 9.284], [8.904, 10.156, 5.987], [3.611, 9.394, 7.765], [0.962, 7.053, 6.0], [4.376, 4.204, 12.841], [10.402, 8.369, 9.795], [8.114, 7.34, 10.106], [1.156, 0.086, 9.912], [6.498, 5.415, 9.902], [8.011, 0.09, 11.246], [3.821, 7.977, 10.91], [8.875, 8.168, 7.713], [4.966, 9.235, 8.656], [0.256, 5.11, 8.032], [3.715, 6.677, 11.817], [10.208, 5.37, 11.139], [3.306, 9.262, 6.165], [1.136, 9.076, 10.505], [5.021, 0.054, 9.646], [8.444, 2.309, 6.219], [2.631, 6.598, 23.62], [2.712, 0.289, 20.019], [2.627, 1.349, 23.623], [6.21, 2.78, 19.56], [6.129, 9.038, 23.678], [0.915, 3.166, 18.066], [4.376, 1.388, 21.668], [2.203, 5.126, 16.309], [9.63, 5.227, 22.148], [4.379, 2.642, 23.252], [0.88, 7.89, 23.25], [9.693, 4.174, 18.357], [7.878, 7.891, 23.25], [7.774, 0.199, 18.114], [0.807, 6.993, 19.517], [9.616, 0.264, 19.943], [7.878, 1.391, 21.668], [0.88, 2.64, 23.251], [1.002, 1.668, 19.584], [2.63, 9.039, 23.682], [9.625, 8.109, 19.72], [0.881, 4.112, 21.862], [0.875, 1.39, 21.666], [2.63, 3.79, 23.68], [9.628, 6.595, 23.62], [7.876, 6.641, 21.665], [9.63, 2.8, 19.828], [2.673, 4.278, 18.082], [6.128, 6.598, 23.62], [9.63, 3.786, 23.673], [2.682, 5.479, 19.782], [2.632, 10.477, 22.153], [9.699, 9.725, 18.105], [6.129, 1.349, 23.623], [6.129, 5.227, 22.149], [6.197, 8.039, 19.869], [9.594, 5.509, 20.027], [7.954, 6.96, 19.646], [4.366, 1.646, 19.51], [7.879, 9.364, 21.862], [6.129, 10.478, 22.152], [9.63, 9.035, 23.674], [6.13, 3.789, 23.677], [7.921, 1.608, 19.567], [4.377, 6.639, 21.663], [9.635, 0.293, 16.308], [4.242, 6.144, 14.693], [2.709, 2.794, 19.71], [2.617, 7.959, 19.533], [4.379, 4.112, 21.863], [4.379, 7.889, 23.25], [4.551, 5.678, 17.722], [6.962, 4.438, 16.033], [7.88, 2.642, 23.251], [6.15, 9.531, 18.462], [6.123, 4.209, 18.107], [4.379, 9.362, 21.863], [4.562, 0.274, 18.006], [1.159, 6.791, 16.072], [4.425, 6.859, 19.494], [9.631, 10.477, 22.15], [0.883, 9.363, 21.864], [2.63, 5.227, 22.15], [7.879, 4.114, 21.861], [6.125, 0.269, 20.073], [6.03, 5.44, 19.895], [4.38, 3.142, 17.851], [7.904, 8.234, 17.794], [2.827, 7.828, 16.255], [9.63, 1.345, 23.623], [0.878, 6.638, 21.666], [7.858, 5.625, 18.073], [8.915, 1.917, 16.185], [6.245, 7.079, 15.817], [7.711, 6.876, 16.7], [8.248, 4.532, 13.877], [9.041, 6.182, 15.766], [8.107, 2.726, 17.753], [4.465, 6.969, 16.307], [3.348, 5.786, 13.255], [0.177, 8.221, 14.47], [8.962, 2.88, 12.617], [0.599, 8.249, 17.586], [6.18, 5.546, 14.032], [2.691, 9.447, 17.974], [9.609, 3.658, 16.122], [4.738, 8.158, 17.818], [8.762, 1.74, 14.435], [10.173, 10.495, 13.952], [0.951, 0.322, 18.122], [0.498, 5.788, 17.944], [1.758, 6.465, 13.76]]}, "structure_after_r2SCAN": {"cell_angstrom": [10.5, 10.5, 29.0], "elements": "O O O O Si O O Si O O O Si O O Si O O Si O O O O O O O O O O Si O Si O Si O O Si O Si O O O O Si O Si O O Si O O Si Si Si O O Si O O O O O Si Si O Si Si O Si Si Si O O O O O O O O O O Hf Hf Hf Hf Hf O Hf O O Hf Hf O O O O O O O O Hf O O O Hf Hf O Hf O O Hf Hf O Hf O O Hf O O O O O O Hf O O Hf Hf Hf O O Hf Hf Hf O Hf O O O O O O O O O Al O Al O O O Al Al O Eu O Eu Eu O O O Eu O O O", "tags": "01000010101100001000110010110110011101110110101010101000111111100011011021212121222121112212122222112212122111122221211112211211211122221111122111111111111111111111", "positions_angstrom": [[1.927, 1.31, 7.714], [4.618, 1.275, 12.111], [3.949, 4.829, 5.943], [0.362, 1.265, 5.593], [1.901, 1.433, 6.081], [4.692, 8.739, 5.459], [7.088, 6.533, 12.315], [2.369, 4.428, 6.073], [1.173, 8.816, 12.108], [0.579, 6.617, 7.517], [10.506, 6.539, 12.041], [0.963, 7.414, 13.008], [9.398, 4.539, 7.294], [5.057, 4.369, 8.144], [8.849, 8.543, 6.139], [2.846, 0.21, 5.567], [9.108, 10.271, 12.205], [0.757, 1.27, 8.831], [10.086, 7.746, 5.418], [2.122, 8.178, 5.938], [7.732, 1.608, 11.007], [8.726, 4.838, 11.069], [7.41, 8.107, 5.506], [7.438, 3.297, 8.519], [5.312, 2.91, 10.296], [5.612, 6.641, 6.753], [4.917, 7.897, 9.587], [2.394, 8.087, 10.014], [5.364, 5.053, 6.713], [0.535, 3.992, 11.907], [4.408, 2.823, 11.624], [6.166, 9.104, 7.577], [8.04, 3.655, 7.042], [2.854, 2.936, 11.201], [0.308, 5.257, 9.627], [8.821, 8.374, 9.296], [9.86, 1.13, 8.026], [9.094, 4.455, 15.181], [0.814, 1.57, 12.482], [0.636, 2.458, 9.912], [2.357, 2.89, 5.52], [8.128, 9.745, 9.762], [7.53, 5.997, 10.9], [6.804, 4.389, 6.232], [1.319, 2.634, 11.391], [1.598, 4.3, 7.529], [4.034, 9.163, 11.744], [5.981, 8.136, 6.269], [6.509, 9.929, 11.836], [1.528, 5.65, 5.318], [5.044, -0.118, 11.355], [9.491, 1.085, 6.439], [6.096, 3.876, 9.279], [8.904, 10.156, 5.987], [3.611, 9.394, 7.765], [0.962, 7.053, 6.0], [4.599, 4.04, 12.735], [10.317, 8.292, 9.87], [8.07, 7.091, 9.876], [1.146, -0.003, 9.829], [6.38, 5.181, 10.158], [7.882, 0.018, 11.181], [3.812, 7.836, 10.783], [8.875, 8.168, 7.713], [4.966, 9.235, 8.656], [0.256, 5.11, 8.032], [3.797, 6.477, 11.592], [10.293, 5.224, 11.139], [3.306, 9.262, 6.165], [1.13, 8.988, 10.422], [5.033, -0.012, 9.706], [8.444, 2.309, 6.219], [3.296, 6.547, 23.293], [3.382, 0.245, 19.709], [3.292, 1.298, 23.296], [6.845, 2.704, 19.339], [6.794, 8.987, 23.352], [1.577, 3.131, 17.804], [5.041, 1.337, 21.342], [2.809, 5.01, 16.047], [10.295, 5.176, 21.822], [5.044, 2.591, 22.926], [1.546, 7.839, 22.924], [10.347, 4.097, 18.064], [8.543, 7.84, 22.923], [8.423, 0.162, 17.765], [1.448, 6.937, 19.222], [10.233, 0.183, 19.649], [8.544, 1.34, 21.341], [1.545, 2.589, 22.924], [1.665, 1.634, 19.28], [3.295, 8.988, 23.355], [10.251, 8.039, 19.419], [1.546, 4.061, 21.536], [1.54, 1.339, 21.34], [3.295, 3.739, 23.353], [10.293, 6.544, 23.294], [8.542, 6.59, 21.339], [10.277, 2.714, 19.51], [3.357, 4.212, 17.806], [6.793, 6.546, 23.294], [10.295, 3.735, 23.347], [3.327, 5.415, 19.504], [3.297, 10.426, 21.827], [10.354, 9.654, 17.836], [6.794, 1.298, 23.296], [6.794, 5.176, 21.823], [6.851, 7.977, 19.539], [10.251, 5.442, 19.721], [8.596, 6.893, 19.33], [5.036, 1.578, 19.201], [8.544, 9.313, 21.536], [6.794, 10.426, 21.826], [10.295, 8.984, 23.347], [6.795, 3.738, 23.35], [8.555, 1.525, 19.285], [5.042, 6.588, 21.337], [10.299, 0.259, 16.078], [4.673, 6.125, 14.43], [3.385, 2.726, 19.388], [3.273, 7.883, 19.218], [5.044, 4.061, 21.536], [5.044, 7.838, 22.924], [5.133, 5.605, 17.462], [7.557, 4.262, 15.834], [8.545, 2.591, 22.924], [6.815, 9.456, 18.129], [6.792, 4.111, 17.876], [5.044, 9.311, 21.537], [5.27, 0.226, 17.695], [1.734, 6.671, 15.855], [5.067, 6.808, 19.191], [10.296, 10.426, 21.824], [1.548, 9.312, 21.537], [3.295, 5.176, 21.823], [8.544, 4.062, 21.535], [6.81, 0.18, 19.754], [6.693, 5.389, 19.598], [5.064, 3.07, 17.573], [8.529, 8.146, 17.445], [3.396, 7.714, 16.015], [10.295, 1.294, 23.296], [1.543, 6.587, 21.339], [8.502, 5.545, 17.79], [9.352, 1.776, 16.048], [6.805, 6.848, 15.562], [8.318, 6.749, 16.386], [8.746, 4.312, 13.633], [9.639, 5.983, 15.488], [8.656, 2.702, 17.558], [5.038, 6.89, 16.042], [3.674, 5.66, 13.102], [0.543, 8.081, 14.429], [9.073, 2.469, 12.427], [1.215, 8.18, 17.337], [6.552, 5.196, 13.882], [3.345, 9.407, 17.626], [10.177, 3.457, 15.868], [5.395, 8.091, 17.498], [8.869, 1.529, 14.393], [10.508, 10.338, 13.818], [1.569, 0.269, 17.86], [1.123, 5.721, 17.671], [2.066, 6.33, 13.612]]}, "run_times": ["melt and quench of 2 cells with the learned potential PET-MAD, 64 runs (164 atoms): 2,429 to 6,359 s each on 4 vCPUs (AMD EPYC, Intel Xeon).", "r²SCAN relaxation in VASP, 128 runs (164 atoms): 1,006 to 4,947 s each on 16 vCPUs (AMD EPYC, Intel Xeon).", "HSE06 single point in VASP, 4 runs (164 atoms): 1,212 to 1,855 s each on 16 vCPUs (AMD EPYC)."]}